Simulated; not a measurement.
{"formula": "ScAuAl2", "space_group": "Cmcm", "property": "relaxed structure and formation energy", "method": {"name": "r²SCAN", "program": "our DFT code", "known_error": "On alloys and other crystals with few anions or none in our tests, it missed measured formation enthalpies by 0.05 eV per atom and volumes by 1.5% on average. Its competing phases and elements may have used any of our builds. Put on one zero, their energies agreed within 0.13 meV per atom in nine of ten, but about one magnetic run in fifty ended in another state."}, "notes": ["A learned potential took the relaxation's first steps, and DFT finished it. No distortion of lower symmetry was looked for, except any that an order of spins or orbitals brings, so the crystal may be unstable against one.", "The values with spin–orbit coupling rest on a further run, with no atom moved. All the others leave it out. In our tests on six compounds, our DFT code and VASP differed by 0.01 eV per atom on average in the coupling's effect on the formation energy.", "The hull is built from a list of measured and predicted phases of these elements, in the same method. Most of those were relaxed by a learned potential and then loosely by DFT, which in a few left the potential's cell as it was.", "In our tests the cohesive energies of 22 transition metals missed by 0.4 eV per atom on average, and a compound carries its elements' errors in proportion.", "The states at the Fermi level are averaged over about 0.1 eV.", "A label such as Al1 counts that element's sites, in the structure's order.", "The formation energy is relative to hcp Sc (ferromagnetic in r²SCAN, unlike the real metal; the moments lower that metal by about 40 meV per Sc atom), fcc Au and fcc Al."], "values": {"formation_energy_eV_per_atom": -0.619, "energy_above_hull_meV_per_atom": 55, "cohesive_energy_eV_per_atom": 4.28, "band_gap_eV": 0.0, "states_at_fermi_level_per_eV_per_atom": 0.46, "unenhanced_sommerfeld_coefficient_mJ_per_K2_per_mol_of_atoms": 1.08, "density_g_per_cm3": 6.81, "volume_Å3_per_atom": 18.03, "magnetic_order": "none", "formation_energy_with_spin_orbit_eV_per_atom": -0.642, "band_gap_with_spin_orbit_eV": 0.0, "states_at_fermi_level_with_spin_orbit_per_eV_per_atom": 0.47, "dimensions_of_bonding": 3, "is_polar": false, "nearest_neighbours_Å": {"Au–Al": 2.53, "Sc–Al": 3.01}, "neighbours": {"Sc": "8 Al (4 at 3.01, 2 at 3.03 and 2 at 3.21 Å), 4 Au at 3.06 Å and 2 Sc at 3.37 Å", "Au": "5 Al (1 at 2.53, 2 at 2.60 and 2 at 2.62 Å) and 4 Sc at 3.06 Å", "Al1": "1 Au at 2.53 Å, 2 Al at 2.55 Å and 6 Sc (4 at 3.01 and 2 at 3.03 Å)", "Al2": "4 Au (2 at 2.60 and 2 at 2.62 Å), 4 Al at 2.82 Å and 2 Sc at 3.21 Å"}, "shortest_distances_of_other_pairs_Å": {"Au–Au": 3.37}, "lowest_mixture_of_other_formulas": [{"formula": "ScAuAl", "space_group": "P-62c", "share_of_atoms": 0.562, "formation_energy_eV_per_atom": -0.824, "structure_is_from": "the Materials Project"}, {"formula": "ScAl3", "space_group": "Pm-3m", "share_of_atoms": 0.25, "formation_energy_eV_per_atom": -0.481, "structure_is_from": "the Materials Project"}, {"formula": "AuAl2", "space_group": "Fm-3m", "share_of_atoms": 0.188, "formation_energy_eV_per_atom": -0.483, "structure_is_from": "the Materials Project"}], "energy_above_that_mixture_meV_per_atom": 55}, "structure": {"cell": {"a": 3.367, "b": 19.584, "c": 4.375}, "sites": [["Sc", "4c", 0, 0.095, 0.25], ["Au", "4c", 0, 0.3372, 0.25], ["Al", "4c", 0, 0.4666, 0.25], ["Al", "4c", 0, 0.7347, 0.25]], "relaxed_in": "r²SCAN", "before_relaxation": {"source": "a calculated one from the Alexandria database", "space_group": "Cmcm", "cell": {"a": 3.37, "b": 19.723, "c": 4.408}, "sites": [["Sc", "4c", 0, 0.0956, 0.25], ["Au", "4c", 0, 0.3375, 0.25], ["Al", "4c", 0, 0.4668, 0.25], ["Al", "4c", 0, 0.7337, 0.25]]}}, "notes_on_the_results": {"notes": ["Another structure of this formula, one from Alexandria in space group Cmcm too but with its atoms arranged differently, lies 50 meV per atom below the crystal. That structure has a formation energy of −0.669 eV per atom and 17.8 Å³ per atom, and is listed with 8 atoms in its primitive cell. On its own mesh of k-points, that structure's gap is zero in r²SCAN.", "No lower state came from starting with parallel or opposed spins. The relaxation ended with a net 0.15 μB in its cell of 8 atoms, which counts as only a trace, so the final run had no spin."]}, "run_times": {"relaxation_and_ground_state": ["The learned potential PET-MAD, first guess at the structure, which DFT may not use (8 atoms): 14 s on 4 vCPUs (AMD EPYC).", "Our DFT code, r²SCAN single point, 8 runs (8 atoms): from 11 s (336 k-points, light settings) to 30 s (336 k-points, spin-polarised, light settings) on 4 vCPUs (Intel Xeon), summing to 2.9 min.", "Our DFT code, r²SCAN single point, 4 runs (16 atoms, spin-polarised, light settings): from 11 s (192 k-points) to 36 s (168 k-points) on 16 vCPUs, summing to 93 s.", "Our DFT code, r²SCAN relaxation, 2 runs (8 atoms, 5 steps): 7 s (640 k-points) and 25 s (336 k-points, spin-polarised) on 16 vCPUs.", "Our DFT code, r²SCAN single point with band energies (8 atoms, 384 k-points, bands at 281 k-points): 13 s on 16 vCPUs (Intel Xeon).", "Our DFT code, r²SCAN single point with density of states (8 atoms, 189 k-points, 1,512-point k-mesh for the density of states): 10 s on 16 vCPUs (Intel Xeon).", "Our DFT code, r²SCAN+SOC single point with density of states (8 atoms, 189 k-points, 1,512-point k-mesh for the density of states): 26 s on 16 vCPUs (Intel Xeon).", "Together these used 59 vCPU-minutes."]}}